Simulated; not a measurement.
{"formula": "Sc2Ir2O7", "space_group": "Fd-3m", "property": "magnetic moments under pressure", "method": {"name": "r²SCAN, from cells of slightly less and more volume with the shape and atoms relaxed, at 0 K", "program": "The DFT code (and the DFT code for the ground state's spin–orbit coupling)", "known_error": "In our tests of r²SCAN on three strongly magnetic metals, the net moment's fall with pressure was within 12% of the measured one in two of them, but three times too small in YFe₂, and in 29 crystals whose d ln m/d ln V was 1 or more, another meta-GGA found no magnetic order in half, and typically differed by a factor of two in the rest."}, "notes": ["The values leave out spin–orbit coupling.", "The remaining notes are on the crystal's structure and ground state.", "Without a U, r²SCAN can turn an insulating oxide or halide with moments into a metal.", "The magnetic orders were compared without spin–orbit coupling, which is strong on Ir, and can change which is lowest.", "r²SCAN can give a metal moments that are too large, or that the real one lacks, and can choose the wrong order."], "caution": "The crystal's structure or ground state is in some doubt; see the notes after the results.", "values": {"log_moment_slope_with_log_volume": null, "hydrostatic_bulk_modulus_GPa": 228}, "structure": {"origin_choice": 2, "cell": {"a": 9.855}, "sites": [["Sc", "16c", 0, 0, 0], ["Ir", "16d", 0.5, 0.5, 0.5], ["O", "8a", 0.125, 0.125, 0.125], ["O", "48f", 0.4046, 0.125, 0.125]], "relaxed_in": "r²SCAN", "starting_structure": "a calculated one from the Alexandria database"}, "ground_state": {"method": "r²SCAN", "program": "The DFT code, and the DFT code for spin–orbit coupling, in r²SCAN's locally collinear form", "energy_above_hull_meV_per_atom": 87, "magnetic_order": "ferromagnetic"}, "notes_on_the_results": {"notes": ["With 2% less and more volume (steps of 0.02 in ln V), and the shape and atoms relaxed, in the same magnetic order, the pressure changes by +4.75 and −4.36 GPa, which is a bulk modulus of 228 GPa.", "The remaining notes are on the crystal's structure and ground state.", "The Ir ions lie on a symmetry axis and, by a rough count from the net moment, may have their d level partly filled, and no run started from a Jahn–Teller distortion that alternates from ion to ion. So r²SCAN could have missed a gap that needs such a distortion, or an order of the orbitals or charges.", "Spin–orbit coupling takes the ground state's density of states at the Fermi level from 0.23 to 0.29 per eV per atom.", "The run with the coupling was started afresh, and also from larger moments. The starts ended within 0.1 meV per atom of each other, and the first is given.", "With spin–orbit coupling, Ir's spin density can point many ways within each atom, and r²SCAN has no unique form for that. The run with it takes the locally collinear form, which follows the spin's direction at each point. The gap and Ir's spin can depend strongly on that choice, and on the code. The projected form, which is the DFT code's default and takes only the spin along one axis, tends to give narrower gaps, and the multicollinear form wider ones. None is known to be the most accurate."]}, "run_times": {"this_property": ["r²SCAN relaxation in a fixed cell, 3 runs (22 atoms, 7×7×7 k-mesh, spin-polarised): from 10 s (1 step) to 21 s (3 steps) on 16 vCPUs (AMD EPYC), summing to 51 s."]}}